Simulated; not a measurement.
{"material": "amorphous Mg₀.₇Al₀.₃O₁.₁₅ on 4H-SiC", "family": "amorphous insulators on GaN and silicon carbide", "design": {"channel": "4H-SiC", "host": "Mg", "guest": "Al", "share": 0.3, "nitrogen": 0}, "what": "one periodic stack of amorphous Mg₀.₇Al₀.₃O₁.₁₅ and 4H-SiC(0001), with two interfaces", "formula": "Al16Mg38C120H24O74Si120", "method": "Quenched from the melt with the learned potential PET-MAD, and partly relaxed in r²SCAN with the channel's inner planes held. The barriers use this stack's line-up, HSE06 edges for the channel, and dielectric-dependent PBE0 edges for the vibrating glass. The channel is two mirrored halves, whose backs are capped with hydrogen and face each other across a gap.", "check_against_measurements": {"summary": "Barriers for holes were compared with 18 photoemission values from three groups, mostly of simple oxides on GaN. A change of insulator within one group's values was 0.63 eV off, against 1.03 eV for predicting no change, but among the metal oxides alone it was hardly better than predicting no change. Barriers for electrons failed the same check (1.6 eV off, no better than no change), and oxynitrides, the interface's own dipole and the other properties are unchecked.", "properties": {"barrier for holes": {"bar": "missed, with an error in a change of 0.63 eV, where 0.5 was allowed and predicting no change gives 1.03", "least_change_taken_as_resolved": "0.65 eV"}}, "failed": {"barrier for electrons": "an error in a change of 1.63 eV, against a bar of 0.50 and 1.60 for predicting no change"}}, "known_limit": "Against 12 measured cases on GaN and SiC, ten of this method's conduction edges were within about 0.8 eV, as often high as low. MgO's was about 3 eV too low, and that of an oxide of Al and Ti 1.5 eV too high. So a change in the barrier for electrons between insulators was no better than predicting none.", "caveats": ["By our own rule, a cell is partly crystallised if its cations' strongest Bragg peak is over half a perfect crystal's. Glassy ones have 0.15 to 0.4 of it, and some lie between.", "The hybrid's gaps of these glasses can miss those of real films by about 2 eV either way. Silica's is 9.9 eV against a measured 8.9 (Afanas'ev and Stesmans, 2000), and MgO's barriers on GaN are 2.3 eV for holes and 0.1 for electrons, against a measured 1.2 and 2.8 (Supardan and colleagues, 2019)."], "why_null": "On GaN, this method put the conduction edge about 3 eV too low for MgO, and 1.5 eV too high for an oxide of Al and Ti, so it gives no barrier for electrons for insulators like those.", "quench_ps": 14.1, "partly_crystallised": false, "strongest_bragg_peak_of_the_cations": 0.302, "barriers_ev": {"electrons": null, "holes": 3.11}, "r2scan_gap_at_one_k_point_ev": 2.382, "largest_force_left_ev_angstrom": 0.021, "structure_from_learned_potential": {"lattice_angstrom": [[9.228, 5.328, 0.0], [-9.228, 5.328, 0.0], [0.0, 0.0, 45.069]], "sites_fractional": [["Si", 0.9976, 0.5045, 0.6079], ["Si", 0.1676, 0.8402, 0.6078], ["Si", 0.0014, 0.0035, 0.6094], ["Si", 0.1679, 0.3393, 0.609], ["Si", 0.3361, 0.6735, 0.608], ["Si", 0.333, 0.1691, 0.609], ["Si", 0.4997, 0.5042, 0.6091], ["Si", 0.6646, 0.8381, 0.6084], ["Si", 0.5012, 0.0051, 0.6063], ["Si", 0.667, 0.3376, 0.6075], ["Si", 0.8353, 0.6709, 0.6072], ["Si", 0.832, 0.1717, 0.6087], ["C", 0.1669, 0.6712, 0.5948], ["C", 0.3335, 0.0043, 0.5938], ["C", 0.167, 0.1708, 0.5952], ["C", 0.3341, 0.5049, 0.5946], ["C", 0.5005, 0.8378, 0.5933], ["C", 0.4989, 0.3365, 0.5949], ["C", 0.6669, 0.6709, 0.5948], ["C", 0.8343, 0.0043, 0.5955], ["C", 0.6675, 0.1714, 0.5935], ["C", 0.8324, 0.5034, 0.5935], ["C", 0.001, 0.8381, 0.594], ["C", 0.0001, 0.3375, 0.5948], ["Si", 0.1667, 0.6674, 0.5524], ["Si", 0.3331, 0.0008, 0.552], ["Si", 0.1666, 0.1673, 0.5527], ["Si", 0.3334, 0.5007, 0.5525], ["Si", 0.5001, 0.8338, 0.5518], ["Si", 0.4995, 0.3338, 0.5525], ["Si", 0.6664, 0.6673, 0.5525], ["Si", 0.8337, 0.0007, 0.5528], ["Si", 0.6671, 0.1676, 0.5519], ["Si", 0.8331, 0.5004, 0.5518], ["Si", 0.0002, 0.8344, 0.5521], ["Si", 0.0, 0.3339, 0.5525], ["C", 0.1667, 0.5, 0.5383], ["C", 0.3333, 0.8333, 0.5383], ["C", 0.1667, 1.0, 0.5383], ["C", 0.3333, 0.3333, 0.5383], ["C", 0.5, 0.6667, 0.5383], ["C", 0.5, 0.1667, 0.5383], ["C", 0.6667, 0.5, 0.5383], ["C", 0.8333, 0.8333, 0.5383], ["C", 0.6667, 1.0, 0.5383], ["C", 0.8333, 0.3333, 0.5383], ["C", 0.0, 0.6667, 0.5383], ["C", 0.0, 0.1667, 0.5383], ["Si", 0.1667, 0.5, 0.4963], ["Si", 0.3333, 0.8333, 0.4963], ["Si", 0.1667, 1.0, 0.4963], ["Si", 0.3333, 0.3333, 0.4963], ["Si", 0.5, 0.6667, 0.4963], ["Si", 0.5, 0.1667, 0.4963], ["Si", 0.6667, 0.5, 0.4963], ["Si", 0.8333, 0.8333, 0.4963], ["Si", 0.6667, 1.0, 0.4963], ["Si", 0.8333, 0.3333, 0.4963], ["Si", 0.0, 0.6667, 0.4963], ["Si", 0.0, 0.1667, 0.4963], ["C", 0.1667, 0.6667, 0.4823], ["C", 0.3333, 0.0, 0.4823], ["C", 0.1667, 0.1667, 0.4823], ["C", 0.3333, 0.5, 0.4823], ["C", 0.5, 0.8333, 0.4823], ["C", 0.5, 0.3333, 0.4823], ["C", 0.6667, 0.6667, 0.4823], ["C", 0.8333, 0.0, 0.4823], ["C", 0.6667, 0.1667, 0.4823], ["C", 0.8333, 0.5, 0.4823], ["C", 0.0, 0.8333, 0.4823], ["C", 0.0, 0.3333, 0.4823], ["Si", 0.1667, 0.6667, 0.4404], ["Si", 0.3333, 0.0, 0.4404], ["Si", 0.1667, 0.1667, 0.4404], ["Si", 0.3333, 0.5, 0.4404], ["Si", 0.5, 0.8333, 0.4404], ["Si", 0.5, 0.3333, 0.4404], ["Si", 0.6667, 0.6667, 0.4404], ["Si", 0.8333, 0.0, 0.4404], ["Si", 0.6667, 0.1667, 0.4404], ["Si", 0.8333, 0.5, 0.4404], ["Si", 0.0, 0.8333, 0.4404], ["Si", 0.0, 0.3333, 0.4404], ["C", 1.0, 0.5, 0.4266], ["C", 0.1667, 0.8333, 0.4266], ["C", 0.0, 0.0, 0.4266], ["C", 0.1667, 0.3333, 0.4266], ["C", 0.3333, 0.6667, 0.4266], ["C", 0.3333, 0.1667, 0.4266], ["C", 0.5, 0.5, 0.4266], ["C", 0.6667, 0.8333, 0.4266], ["C", 0.5, 1.0, 0.4266], ["C", 0.6667, 0.3333, 0.4266], ["C", 0.8333, 0.6667, 0.4266], ["C", 0.8333, 0.1667, 0.4266], ["Si", 1.0, 0.5, 0.3846], ["Si", 0.1667, 0.8333, 0.3846], ["Si", 0.0, 0.0, 0.3846], ["Si", 0.1667, 0.3333, 0.3846], ["Si", 0.3333, 0.6667, 0.3846], ["Si", 0.3333, 0.1667, 0.3846], ["Si", 0.5, 0.5, 0.3846], ["Si", 0.6667, 0.8333, 0.3846], ["Si", 0.5, 1.0, 0.3846], ["Si", 0.6667, 0.3333, 0.3846], ["Si", 0.8333, 0.6667, 0.3846], ["Si", 0.8333, 0.1667, 0.3846], ["C", 0.1667, 0.6667, 0.3706], ["C", 0.3333, 0.0, 0.3706], ["C", 0.1667, 0.1667, 0.3706], ["C", 0.3333, 0.5, 0.3706], ["C", 0.5, 0.8333, 0.3706], ["C", 0.5, 0.3333, 0.3706], ["C", 0.6667, 0.6667, 0.3706], ["C", 0.8333, 0.0, 0.3706], ["C", 0.6667, 0.1667, 0.3706], ["C", 0.8333, 0.5, 0.3706], ["C", 0.0, 0.8333, 0.3706], ["C", 0.0, 0.3333, 0.3706], ["H", 0.1667, 0.6667, 0.3468], ["H", 0.3333, 0.0, 0.3468], ["H", 0.1667, 0.1667, 0.3468], ["H", 0.3333, 0.5, 0.3468], ["H", 0.5, 0.8333, 0.3468], ["H", 0.5, 0.3333, 0.3468], ["H", 0.6667, 0.6667, 0.3468], ["H", 0.8333, 0.0, 0.3468], ["H", 0.6667, 0.1667, 0.3468], ["H", 0.8333, 0.5, 0.3468], ["H", 0.0, 0.8333, 0.3468], ["H", 0.0, 0.3333, 0.3468], ["Si", 0.0029, 0.4996, 0.9982], ["Si", 0.1718, 0.8336, 0.0008], ["Si", 0.0026, 0.0019, 0.9999], ["Si", 0.1693, 0.3352, 0.9996], ["Si", 0.3356, 0.6664, 0.0002], ["Si", 0.3337, 0.1687, 0.0001], ["Si", 0.506, 0.5019, 0.9987], ["Si", 0.6689, 0.8372, 0.9988], ["Si", 0.5047, 0.007, 0.0013], ["Si", 0.6719, 0.338, 0.999], ["Si", 0.8399, 0.6711, 0.9991], ["Si", 0.8347, 0.1674, 0.0], ["C", 0.1685, 0.6651, 0.0138], ["C", 0.3366, 0.0031, 0.0141], ["C", 0.1683, 0.1687, 0.014], ["C", 0.338, 0.5013, 0.0134], ["C", 0.5019, 0.8365, 0.0134], ["C", 0.5036, 0.3347, 0.0132], ["C", 0.671, 0.6709, 0.0128], ["C", 0.8347, 0.0009, 0.0135], ["C", 0.6702, 0.1716, 0.0141], ["C", 0.8371, 0.5025, 0.0129], ["C", 0.0046, 0.8358, 0.0139], ["C", 0.0016, 0.3338, 0.0135], ["Si", 0.1665, 0.6657, 0.0558], ["Si", 0.3339, 0.0006, 0.0561], ["Si", 0.1668, 0.1671, 0.0558], ["Si", 0.3342, 0.5001, 0.0555], ["Si", 0.5003, 0.8337, 0.0558], ["Si", 0.5008, 0.3338, 0.0555], ["Si", 0.6674, 0.6676, 0.0553], ["Si", 0.8335, 0.9999, 0.0557], ["Si", 0.6673, 0.1679, 0.056], ["Si", 0.834, 0.5003, 0.0553], ["Si", 0.0005, 0.8335, 0.0557], ["Si", 0.0002, 0.3335, 0.0555], ["C", 0.1667, 0.5, 0.0697], ["C", 0.3333, 0.8333, 0.0697], ["C", 0.1667, 1.0, 0.0697], ["C", 0.3333, 0.3333, 0.0697], ["C", 0.5, 0.6667, 0.0697], ["C", 0.5, 0.1667, 0.0697], ["C", 0.6667, 0.5, 0.0697], ["C", 0.8333, 0.8333, 0.0697], ["C", 0.6667, 1.0, 0.0697], ["C", 0.8333, 0.3333, 0.0697], ["C", 0.0, 0.6667, 0.0697], ["C", 0.0, 0.1667, 0.0697], ["Si", 0.1667, 0.5, 0.1117], ["Si", 0.3333, 0.8333, 0.1117], ["Si", 0.1667, 1.0, 0.1117], ["Si", 0.3333, 0.3333, 0.1117], ["Si", 0.5, 0.6667, 0.1117], ["Si", 0.5, 0.1667, 0.1117], ["Si", 0.6667, 0.5, 0.1117], ["Si", 0.8333, 0.8333, 0.1117], ["Si", 0.6667, 1.0, 0.1117], ["Si", 0.8333, 0.3333, 0.1117], ["Si", 0.0, 0.6667, 0.1117], ["Si", 0.0, 0.1667, 0.1117], ["C", 0.1667, 0.6667, 0.1257], ["C", 0.3333, 0.0, 0.1257], ["C", 0.1667, 0.1667, 0.1257], ["C", 0.3333, 0.5, 0.1257], ["C", 0.5, 0.8333, 0.1257], ["C", 0.5, 0.3333, 0.1257], ["C", 0.6667, 0.6667, 0.1257], ["C", 0.8333, 0.0, 0.1257], ["C", 0.6667, 0.1667, 0.1257], ["C", 0.8333, 0.5, 0.1257], ["C", 0.0, 0.8333, 0.1257], ["C", 0.0, 0.3333, 0.1257], ["Si", 0.1667, 0.6667, 0.1676], ["Si", 0.3333, 0.0, 0.1676], ["Si", 0.1667, 0.1667, 0.1676], ["Si", 0.3333, 0.5, 0.1676], ["Si", 0.5, 0.8333, 0.1676], ["Si", 0.5, 0.3333, 0.1676], ["Si", 0.6667, 0.6667, 0.1676], ["Si", 0.8333, 0.0, 0.1676], ["Si", 0.6667, 0.1667, 0.1676], ["Si", 0.8333, 0.5, 0.1676], ["Si", 0.0, 0.8333, 0.1676], ["Si", 0.0, 0.3333, 0.1676], ["C", 1.0, 0.5, 0.1814], ["C", 0.1667, 0.8333, 0.1814], ["C", 0.0, 0.0, 0.1814], ["C", 0.1667, 0.3333, 0.1814], ["C", 0.3333, 0.6667, 0.1814], ["C", 0.3333, 0.1667, 0.1814], ["C", 0.5, 0.5, 0.1814], ["C", 0.6667, 0.8333, 0.1814], ["C", 0.5, 1.0, 0.1814], ["C", 0.6667, 0.3333, 0.1814], ["C", 0.8333, 0.6667, 0.1814], ["C", 0.8333, 0.1667, 0.1814], ["Si", 1.0, 0.5, 0.2235], ["Si", 0.1667, 0.8333, 0.2235], ["Si", 0.0, 0.0, 0.2235], ["Si", 0.1667, 0.3333, 0.2235], ["Si", 0.3333, 0.6667, 0.2235], ["Si", 0.3333, 0.1667, 0.2235], ["Si", 0.5, 0.5, 0.2235], ["Si", 0.6667, 0.8333, 0.2235], ["Si", 0.5, 1.0, 0.2235], ["Si", 0.6667, 0.3333, 0.2235], ["Si", 0.8333, 0.6667, 0.2235], ["Si", 0.8333, 0.1667, 0.2235], ["C", 0.1667, 0.6667, 0.2375], ["C", 0.3333, 0.0, 0.2375], ["C", 0.1667, 0.1667, 0.2375], ["C", 0.3333, 0.5, 0.2375], ["C", 0.5, 0.8333, 0.2375], ["C", 0.5, 0.3333, 0.2375], ["C", 0.6667, 0.6667, 0.2375], ["C", 0.8333, 0.0, 0.2375], ["C", 0.6667, 0.1667, 0.2375], ["C", 0.8333, 0.5, 0.2375], ["C", 0.0, 0.8333, 0.2375], ["C", 0.0, 0.3333, 0.2375], ["H", 0.1667, 0.6667, 0.2612], ["H", 0.3333, 0.0, 0.2612], ["H", 0.1667, 0.1667, 0.2612], ["H", 0.3333, 0.5, 0.2612], ["H", 0.5, 0.8333, 0.2612], ["H", 0.5, 0.3333, 0.2612], ["H", 0.6667, 0.6667, 0.2612], ["H", 0.8333, 0.0, 0.2612], ["H", 0.6667, 0.1667, 0.2612], ["H", 0.8333, 0.5, 0.2612], ["H", 0.0, 0.8333, 0.2612], ["H", 0.0, 0.3333, 0.2612], ["O", 0.5573, 0.6988, 0.8564], ["O", 0.3567, 0.8681, 0.6875], ["O", 0.6908, 0.5216, 0.6908], ["O", 0.8155, 0.3475, 0.6891], ["Al", 0.8343, 0.5141, 0.6698], ["O", 0.7504, 0.1159, 0.9105], ["O", 0.654, 0.9061, 0.8089], ["O", 0.625, 0.658, 0.7447], ["Al", 0.2546, 0.8121, 0.839], ["O", 0.5039, 0.0093, 0.6429], ["O", 0.5028, 0.8812, 0.9168], ["O", 0.3393, 0.3487, 0.697], ["O", 0.657, 0.8474, 0.9619], ["Mg", 0.0247, 0.8443, 0.9451], ["Mg", 0.1648, 0.1694, 0.9438], ["Mg", 0.19, 0.9997, 0.8087], ["Mg", 0.839, 0.8761, 0.819], ["Mg", 0.2833, 0.5239, 0.7888], ["Mg", 0.8438, 0.0196, 0.6803], ["Al", 0.6737, 0.639, 0.8718], ["Mg", 0.785, 0.3582, 0.7321], ["O", 0.7854, 0.4301, 0.9018], ["Al", 0.9992, 0.8414, 0.6705], ["Mg", 0.6638, 0.6777, 0.6691], ["Mg", 0.5114, 0.0098, 0.7174], ["O", 0.2324, 0.9688, 0.8499], ["O", 0.9891, 0.5102, 0.6443], ["O", 0.129, 0.9269, 0.9095], ["Mg", 0.3735, 0.3455, 0.7396], ["O", 0.497, 0.6998, 0.6932], ["Mg", 0.5574, 0.0422, 0.8243], ["Mg", 0.4556, 0.4168, 0.8267], ["O", 0.0369, 0.3907, 0.9045], ["Al", 0.8227, 0.2573, 0.8374], ["O", 0.6269, 0.1639, 0.7476], ["Mg", 0.3209, 0.8329, 0.774], ["O", 0.1685, 0.9876, 0.6928], ["O", 0.005, 0.488, 0.9619], ["O", 0.4415, 0.8804, 0.8544], ["Mg", 0.8513, 0.3314, 0.9356], ["O", 0.1708, 0.3354, 0.9633], ["O", 0.2916, 0.1289, 0.7501], ["Al", 0.1569, 0.9641, 0.7331], ["O", 0.1562, 0.5246, 0.694], ["O", 0.6029, 0.4529, 0.8574], ["Al", 0.6654, 0.0017, 0.9427], ["O", 0.5123, 0.0188, 0.9633], ["O", 0.2651, 0.3231, 0.8452], ["O", 0.4989, 0.5065, 0.6455], ["O", 0.3234, 0.5126, 0.7464], ["O", 0.1819, 0.833, 0.9647], ["O", 0.6544, 0.1961, 0.8562], ["O", 0.6539, 0.0154, 0.6883], ["Mg", 0.3445, 0.8376, 0.9451], ["Mg", 0.9137, 0.6334, 0.8279], ["O", 0.0071, 0.9976, 0.6461], ["Mg", 0.48, 0.1849, 0.7702], ["O", 0.087, 0.7792, 0.8032], ["O", 0.9847, 0.4119, 0.7463], ["O", 0.6541, 0.6366, 0.9097], ["Al", 0.4798, 0.6844, 0.7326], ["Al", 0.0908, 0.227, 0.8273], ["O", 0.5239, 0.5079, 0.9627], ["O", 0.649, 0.8365, 0.6449], ["O", 0.6754, 0.3407, 0.9613], ["O", 0.49, 0.8472, 0.749], ["Al", 0.6331, 0.3296, 0.8787], ["Mg", 0.5607, 0.0423, 0.888], ["O", 0.9024, 0.4439, 0.8335], ["Mg", 0.2608, 0.0993, 0.8864], ["Al", 0.6255, 0.5824, 0.7789], ["O", 0.8023, 0.6869, 0.7958], ["Mg", 0.5062, 0.3484, 0.6746], ["O", 0.8234, 0.179, 0.6452], ["Al", 0.3364, 0.0129, 0.6697], ["Al", 0.9728, 0.7416, 0.77], ["O", 0.1087, 0.3515, 0.7997], ["Mg", 0.1762, 0.6863, 0.6687], ["Mg", 0.6675, 0.0234, 0.771], ["O", 0.1483, 0.1961, 0.9015], ["Mg", 0.1748, 0.4929, 0.9394], ["Mg", 0.0577, 0.6082, 0.7247], ["O", 0.1695, 0.3453, 0.6454], ["O", 0.6734, 0.34, 0.6442], ["O", 0.171, 0.8048, 0.7455], ["O", 0.3224, 0.7146, 0.8103], ["O", 0.8132, 0.1562, 0.9638], ["O", 0.3312, 0.1596, 0.6458], ["O", 0.0085, 0.0021, 0.9637], ["Mg", 0.9963, 0.3476, 0.6698], ["O", 0.1048, 0.6874, 0.8613], ["O", 0.0144, 0.202, 0.6959], ["Mg", 0.5092, 0.6512, 0.9378], ["O", 0.7612, 0.1885, 0.8017], ["Mg", 0.9506, 0.1808, 0.8955], ["O", 0.4823, 0.1873, 0.8995], ["O", 0.9454, 0.2074, 0.8518], ["O", 0.4907, 0.593, 0.8029], ["O", 0.1703, 0.8531, 0.6448], ["Mg", 0.4431, 0.7392, 0.8848], ["Mg", 0.2321, 0.3906, 0.8853], ["O", 0.9795, 0.883, 0.7487], ["O", 0.9918, 0.6767, 0.6887], ["Mg", 0.1201, 0.3743, 0.7235], ["Mg", 0.7008, 0.5286, 0.9386], ["O", 0.852, 0.7473, 0.8554], ["O", 0.3997, 0.0168, 0.7979], ["O", 0.8724, 0.5815, 0.7479], ["O", 0.5194, 0.3867, 0.7798], ["O", 0.3301, 0.1679, 0.9635], ["Mg", 0.9445, 0.3665, 0.787], ["Al", 0.5044, 0.7481, 0.8229], ["Mg", 0.0492, 0.8323, 0.8737], ["Mg", 0.4952, 0.1864, 0.9437], ["Mg", 0.1703, 0.1839, 0.6746], ["Mg", 0.978, 0.4978, 0.8784], ["O", 0.0367, 0.0486, 0.8161], ["O", 0.3452, 0.6879, 0.6446], ["Mg", 0.3311, 0.5118, 0.6729], ["Mg", 0.8039, 0.6906, 0.7211], ["Al", 0.5042, 0.8482, 0.6688], ["O", 0.8453, 0.8352, 0.6894], ["Al", 0.6708, 0.182, 0.669], ["O", 0.3367, 0.6659, 0.9633], ["O", 0.8446, 0.6722, 0.6438], ["O", 0.8532, 0.6773, 0.9628], ["O", 0.3384, 0.567, 0.908], ["O", 0.5022, 0.1588, 0.688]]}, "structure_after_r2scan": {"lattice_angstrom": [[9.228, 5.328, 0.0], [-9.228, 5.328, 0.0], [0.0, 0.0, 45.069]], "sites_fractional": [["Si", 0.9956, 0.4999, 0.6079], ["Si", 0.1656, 0.8354, 0.6077], ["Si", 0.9993, 0.9988, 0.6094], ["Si", 0.1657, 0.3346, 0.609], ["Si", 0.3341, 0.6691, 0.608], ["Si", 0.331, 0.1645, 0.609], ["Si", 0.4974, 0.4995, 0.6091], ["Si", 0.6627, 0.8336, 0.6085], ["Si", 0.4992, 0.001, 0.6064], ["Si", 0.6652, 0.3334, 0.6075], ["Si", 0.8337, 0.6668, 0.6072], ["Si", 0.8298, 0.1671, 0.6086], ["C", 0.1652, 0.6671, 0.5949], ["C", 0.3319, 0.0003, 0.5939], ["C", 0.1654, 0.1668, 0.5953], ["C", 0.3323, 0.501, 0.5946], ["C", 0.4989, 0.8343, 0.5935], ["C", 0.4973, 0.3325, 0.595], ["C", 0.6654, 0.6671, 0.5949], ["C", 0.8325, 0.0003, 0.5955], ["C", 0.6655, 0.1676, 0.5936], ["C", 0.8308, 0.4997, 0.5935], ["C", 0.9994, 0.8342, 0.594], ["C", 0.9983, 0.3335, 0.5948], ["Si", 0.1664, 0.6666, 0.5525], ["Si", 0.3329, 0.0001, 0.5521], ["Si", 0.1664, 0.1666, 0.5528], ["Si", 0.3331, 0.5, 0.5526], ["Si", 0.4998, 0.8332, 0.5519], ["Si", 0.4992, 0.333, 0.5526], ["Si", 0.6662, 0.6666, 0.5526], ["Si", 0.8334, 0.0, 0.5528], ["Si", 0.6667, 0.1669, 0.552], ["Si", 0.8327, 0.4997, 0.552], ["Si", 1.0, 0.8337, 0.5522], ["Si", 0.9997, 0.3332, 0.5526], ["C", 0.1667, 0.5, 0.5383], ["C", 0.3333, 0.8333, 0.5383], ["C", 0.1667, 1.0, 0.5383], ["C", 0.3333, 0.3333, 0.5383], ["C", 0.5, 0.6667, 0.5383], ["C", 0.5, 0.1667, 0.5383], ["C", 0.6667, 0.5, 0.5383], ["C", 0.8333, 0.8333, 0.5383], ["C", 0.6667, 1.0, 0.5383], ["C", 0.8333, 0.3333, 0.5383], ["C", 0.0, 0.6667, 0.5383], ["C", 0.0, 0.1667, 0.5383], ["Si", 0.1667, 0.5, 0.4963], ["Si", 0.3333, 0.8333, 0.4963], ["Si", 0.1667, 1.0, 0.4963], ["Si", 0.3333, 0.3333, 0.4963], ["Si", 0.5, 0.6667, 0.4963], ["Si", 0.5, 0.1667, 0.4963], ["Si", 0.6667, 0.5, 0.4963], ["Si", 0.8333, 0.8333, 0.4963], ["Si", 0.6667, 1.0, 0.4963], ["Si", 0.8333, 0.3333, 0.4963], ["Si", 0.0, 0.6667, 0.4963], ["Si", 0.0, 0.1667, 0.4963], ["C", 0.1667, 0.6667, 0.4823], ["C", 0.3333, 0.0, 0.4823], ["C", 0.1667, 0.1667, 0.4823], ["C", 0.3333, 0.5, 0.4823], ["C", 0.5, 0.8333, 0.4823], ["C", 0.5, 0.3333, 0.4823], ["C", 0.6667, 0.6667, 0.4823], ["C", 0.8333, 0.0, 0.4823], ["C", 0.6667, 0.1667, 0.4823], ["C", 0.8333, 0.5, 0.4823], ["C", 0.0, 0.8333, 0.4823], ["C", 0.0, 0.3333, 0.4823], ["Si", 0.1667, 0.6667, 0.4404], ["Si", 0.3333, 0.0, 0.4404], ["Si", 0.1667, 0.1667, 0.4404], ["Si", 0.3333, 0.5, 0.4404], ["Si", 0.5, 0.8333, 0.4404], ["Si", 0.5, 0.3333, 0.4404], ["Si", 0.6667, 0.6667, 0.4404], ["Si", 0.8333, 0.0, 0.4404], ["Si", 0.6667, 0.1667, 0.4404], ["Si", 0.8333, 0.5, 0.4404], ["Si", 0.0, 0.8333, 0.4404], ["Si", 0.0, 0.3333, 0.4404], ["C", 1.0, 0.5, 0.4266], ["C", 0.1667, 0.8333, 0.4266], ["C", 0.0, 0.0, 0.4266], ["C", 0.1667, 0.3333, 0.4266], ["C", 0.3333, 0.6667, 0.4266], ["C", 0.3333, 0.1667, 0.4266], ["C", 0.5, 0.5, 0.4266], ["C", 0.6667, 0.8333, 0.4266], ["C", 0.5, 1.0, 0.4266], ["C", 0.6667, 0.3333, 0.4266], ["C", 0.8333, 0.6667, 0.4266], ["C", 0.8333, 0.1667, 0.4266], ["Si", 1.0, 0.5, 0.3846], ["Si", 0.1667, 0.8333, 0.3846], ["Si", 0.0, 0.0, 0.3846], ["Si", 0.1667, 0.3333, 0.3846], ["Si", 0.3333, 0.6667, 0.3846], ["Si", 0.3333, 0.1667, 0.3846], ["Si", 0.5, 0.5, 0.3846], ["Si", 0.6667, 0.8333, 0.3846], ["Si", 0.5, 1.0, 0.3846], ["Si", 0.6667, 0.3333, 0.3846], ["Si", 0.8333, 0.6667, 0.3846], ["Si", 0.8333, 0.1667, 0.3846], ["C", 0.1667, 0.6667, 0.3706], ["C", 0.3333, 0.0, 0.3706], ["C", 0.1667, 0.1667, 0.3706], ["C", 0.3333, 0.5, 0.3706], ["C", 0.5, 0.8333, 0.3706], ["C", 0.5, 0.3333, 0.3706], ["C", 0.6667, 0.6667, 0.3706], ["C", 0.8333, 0.0, 0.3706], ["C", 0.6667, 0.1667, 0.3706], ["C", 0.8333, 0.5, 0.3706], ["C", 0.0, 0.8333, 0.3706], ["C", 0.0, 0.3333, 0.3706], ["H", 0.1667, 0.6667, 0.3468], ["H", 0.3333, 0.0, 0.3468], ["H", 0.1667, 0.1667, 0.3468], ["H", 0.3333, 0.5, 0.3468], ["H", 0.5, 0.8333, 0.3468], ["H", 0.5, 0.3333, 0.3468], ["H", 0.6667, 0.6667, 0.3468], ["H", 0.8333, 0.0, 0.3468], ["H", 0.6667, 0.1667, 0.3468], ["H", 0.8333, 0.5, 0.3468], ["H", 0.0, 0.8333, 0.3468], ["H", 0.0, 0.3333, 0.3468], ["Si", 0.0006, 0.4968, 0.9982], ["Si", 0.1698, 0.831, 0.0009], ["Si", 0.0005, 0.9985, 0.9999], ["Si", 0.1671, 0.3322, 1.0], ["Si", 0.3329, 0.6627, 0.0003], ["Si", 0.3324, 0.166, 0.0003], ["Si", 0.5032, 0.4989, 0.9991], ["Si", 0.667, 0.8332, 0.9992], ["Si", 0.5025, 0.0027, 0.0013], ["Si", 0.6693, 0.3347, 0.9993], ["Si", 0.8373, 0.6677, 0.9993], ["Si", 0.8324, 0.164, 1.0], ["C", 0.1665, 0.6627, 0.0139], ["C", 0.3352, 0.0004, 0.0141], ["C", 0.1667, 0.1659, 0.014], ["C", 0.3357, 0.4985, 0.0136], ["C", 0.5, 0.8332, 0.0135], ["C", 0.5016, 0.3322, 0.0134], ["C", 0.6691, 0.6678, 0.0131], ["C", 0.8333, 0.9982, 0.0135], ["C", 0.6682, 0.1683, 0.0141], ["C", 0.8352, 0.4997, 0.013], ["C", 0.0026, 0.8329, 0.0139], ["C", 0.9994, 0.3311, 0.0135], ["Si", 0.1661, 0.6652, 0.0557], ["Si", 0.3337, 0.0002, 0.056], ["Si", 0.1665, 0.1665, 0.0558], ["Si", 0.3338, 0.4996, 0.0556], ["Si", 0.4998, 0.8331, 0.0557], ["Si", 0.5004, 0.3332, 0.0555], ["Si", 0.6672, 0.6672, 0.0553], ["Si", 0.8333, 0.9995, 0.0556], ["Si", 0.6669, 0.1674, 0.0559], ["Si", 0.8337, 0.4998, 0.0553], ["Si", 0.0002, 0.833, 0.0557], ["Si", 0.9997, 0.3329, 0.0555], ["C", 0.1667, 0.5, 0.0697], ["C", 0.3333, 0.8333, 0.0697], ["C", 0.1667, 1.0, 0.0697], ["C", 0.3333, 0.3333, 0.0697], ["C", 0.5, 0.6667, 0.0697], ["C", 0.5, 0.1667, 0.0697], ["C", 0.6667, 0.5, 0.0697], ["C", 0.8333, 0.8333, 0.0697], ["C", 0.6667, 1.0, 0.0697], ["C", 0.8333, 0.3333, 0.0697], ["C", 0.0, 0.6667, 0.0697], ["C", 0.0, 0.1667, 0.0697], ["Si", 0.1667, 0.5, 0.1117], ["Si", 0.3333, 0.8333, 0.1117], ["Si", 0.1667, 1.0, 0.1117], ["Si", 0.3333, 0.3333, 0.1117], ["Si", 0.5, 0.6667, 0.1117], ["Si", 0.5, 0.1667, 0.1117], ["Si", 0.6667, 0.5, 0.1117], ["Si", 0.8333, 0.8333, 0.1117], ["Si", 0.6667, 1.0, 0.1117], ["Si", 0.8333, 0.3333, 0.1117], ["Si", 0.0, 0.6667, 0.1117], ["Si", 0.0, 0.1667, 0.1117], ["C", 0.1667, 0.6667, 0.1257], ["C", 0.3333, 0.0, 0.1257], ["C", 0.1667, 0.1667, 0.1257], ["C", 0.3333, 0.5, 0.1257], ["C", 0.5, 0.8333, 0.1257], ["C", 0.5, 0.3333, 0.1257], ["C", 0.6667, 0.6667, 0.1257], ["C", 0.8333, 0.0, 0.1257], ["C", 0.6667, 0.1667, 0.1257], ["C", 0.8333, 0.5, 0.1257], ["C", 0.0, 0.8333, 0.1257], ["C", 0.0, 0.3333, 0.1257], ["Si", 0.1667, 0.6667, 0.1676], ["Si", 0.3333, 0.0, 0.1676], ["Si", 0.1667, 0.1667, 0.1676], ["Si", 0.3333, 0.5, 0.1676], ["Si", 0.5, 0.8333, 0.1676], ["Si", 0.5, 0.3333, 0.1676], ["Si", 0.6667, 0.6667, 0.1676], ["Si", 0.8333, 0.0, 0.1676], ["Si", 0.6667, 0.1667, 0.1676], ["Si", 0.8333, 0.5, 0.1676], ["Si", 0.0, 0.8333, 0.1676], ["Si", 0.0, 0.3333, 0.1676], ["C", 1.0, 0.5, 0.1814], ["C", 0.1667, 0.8333, 0.1814], ["C", 0.0, 0.0, 0.1814], ["C", 0.1667, 0.3333, 0.1814], ["C", 0.3333, 0.6667, 0.1814], ["C", 0.3333, 0.1667, 0.1814], ["C", 0.5, 0.5, 0.1814], ["C", 0.6667, 0.8333, 0.1814], ["C", 0.5, 1.0, 0.1814], ["C", 0.6667, 0.3333, 0.1814], ["C", 0.8333, 0.6667, 0.1814], ["C", 0.8333, 0.1667, 0.1814], ["Si", 1.0, 0.5, 0.2235], ["Si", 0.1667, 0.8333, 0.2235], ["Si", 0.0, 0.0, 0.2235], ["Si", 0.1667, 0.3333, 0.2235], ["Si", 0.3333, 0.6667, 0.2235], ["Si", 0.3333, 0.1667, 0.2235], ["Si", 0.5, 0.5, 0.2235], ["Si", 0.6667, 0.8333, 0.2235], ["Si", 0.5, 1.0, 0.2235], ["Si", 0.6667, 0.3333, 0.2235], ["Si", 0.8333, 0.6667, 0.2235], ["Si", 0.8333, 0.1667, 0.2235], ["C", 0.1667, 0.6667, 0.2375], ["C", 0.3333, 0.0, 0.2375], ["C", 0.1667, 0.1667, 0.2375], ["C", 0.3333, 0.5, 0.2375], ["C", 0.5, 0.8333, 0.2375], ["C", 0.5, 0.3333, 0.2375], ["C", 0.6667, 0.6667, 0.2375], ["C", 0.8333, 0.0, 0.2375], ["C", 0.6667, 0.1667, 0.2375], ["C", 0.8333, 0.5, 0.2375], ["C", 0.0, 0.8333, 0.2375], ["C", 0.0, 0.3333, 0.2375], ["H", 0.1667, 0.6667, 0.2612], ["H", 0.3333, 0.0, 0.2612], ["H", 0.1667, 0.1667, 0.2612], ["H", 0.3333, 0.5, 0.2612], ["H", 0.5, 0.8333, 0.2612], ["H", 0.5, 0.3333, 0.2612], ["H", 0.6667, 0.6667, 0.2612], ["H", 0.8333, 0.0, 0.2612], ["H", 0.6667, 0.1667, 0.2612], ["H", 0.8333, 0.5, 0.2612], ["H", 0.0, 0.8333, 0.2612], ["H", 0.0, 0.3333, 0.2612], ["O", 0.5453, 0.6757, 0.8562], ["O", 0.353, 0.8577, 0.6875], ["O", 0.6856, 0.511, 0.6903], ["O", 0.8113, 0.3363, 0.6891], ["Al", 0.829, 0.5025, 0.6696], ["O", 0.7412, 0.0972, 0.9103], ["O", 0.6432, 0.881, 0.8087], ["O", 0.6181, 0.64, 0.7447], ["Al", 0.2465, 0.7916, 0.8391], ["O", 0.5007, 0.004, 0.6431], ["O", 0.4951, 0.8622, 0.9171], ["O", 0.3329, 0.335, 0.6968], ["O", 0.6548, 0.8405, 0.9623], ["Mg", 0.0194, 0.8369, 0.9452], ["Mg", 0.1639, 0.166, 0.9449], ["Mg", 0.179, 0.9764, 0.8083], ["Mg", 0.8288, 0.8511, 0.8182], ["Mg", 0.2733, 0.5004, 0.7884], ["Mg", 0.8394, 0.0076, 0.6793], ["Al", 0.6632, 0.6179, 0.8718], ["Mg", 0.78, 0.3393, 0.7322], ["O", 0.7772, 0.4118, 0.9014], ["Al", 0.9944, 0.83, 0.6702], ["Mg", 0.6604, 0.668, 0.6689], ["Mg", 0.5064, 0.9959, 0.7172], ["O", 0.2229, 0.9477, 0.8494], ["O", 0.9856, 0.502, 0.6444], ["O", 0.1199, 0.9037, 0.9087], ["Mg", 0.3666, 0.3242, 0.7392], ["O", 0.4924, 0.6874, 0.6931], ["Mg", 0.5493, 0.0175, 0.8246], ["Mg", 0.4447, 0.3933, 0.8269], ["O", 0.0284, 0.3742, 0.9054], ["Al", 0.8135, 0.2356, 0.8377], ["O", 0.6212, 0.1452, 0.7479], ["Mg", 0.3129, 0.8106, 0.7738], ["O", 0.1634, 0.9739, 0.6927], ["O", 0.0017, 0.4837, 0.9619], ["O", 0.4313, 0.8611, 0.8551], ["Mg", 0.848, 0.3253, 0.9361], ["O", 0.1678, 0.3303, 0.9638], ["O", 0.2835, 0.1067, 0.7502], ["Al", 0.1492, 0.9428, 0.7327], ["O", 0.1516, 0.5123, 0.6939], ["O", 0.591, 0.4309, 0.8579], ["Al", 0.6607, 0.9918, 0.9432], ["O", 0.509, 0.0107, 0.9631], ["O", 0.2554, 0.2969, 0.846], ["O", 0.4949, 0.4987, 0.6455], ["O", 0.3177, 0.4943, 0.7462], ["O", 0.1789, 0.83, 0.9648], ["O", 0.6444, 0.1748, 0.8562], ["O", 0.6495, 0.0041, 0.6882], ["Mg", 0.3376, 0.8288, 0.945], ["Mg", 0.9038, 0.61, 0.8274], ["O", 0.0033, 0.9895, 0.6462], ["Mg", 0.4718, 0.1629, 0.7703], ["O", 0.0774, 0.756, 0.8029], ["O", 0.9805, 0.3922, 0.7464], ["O", 0.6462, 0.6247, 0.9096], ["Al", 0.4737, 0.6667, 0.7324], ["Al", 0.0809, 0.2025, 0.8281], ["O", 0.5182, 0.5039, 0.9631], ["O", 0.646, 0.829, 0.645], ["O", 0.6706, 0.3352, 0.9616], ["O", 0.4827, 0.8281, 0.7489], ["Al", 0.6245, 0.3089, 0.8788], ["Mg", 0.5511, 0.0225, 0.8882], ["O", 0.8918, 0.4216, 0.834], ["Mg", 0.2503, 0.0788, 0.8863], ["Al", 0.6164, 0.5596, 0.7785], ["O", 0.7929, 0.6631, 0.7953], ["Mg", 0.5012, 0.3378, 0.6739], ["O", 0.819, 0.1707, 0.6451], ["Al", 0.3333, 0.003, 0.6695], ["Al", 0.9659, 0.7183, 0.7696], ["O", 0.1019, 0.3264, 0.8001], ["Mg", 0.1719, 0.6761, 0.6687], ["Mg", 0.6546, 0.0008, 0.7712], ["O", 0.1413, 0.1785, 0.9024], ["Mg", 0.1692, 0.4837, 0.9397], ["Mg", 0.0497, 0.5878, 0.7241], ["O", 0.1656, 0.3376, 0.6453], ["O", 0.6711, 0.3334, 0.6443], ["O", 0.1631, 0.7837, 0.7454], ["O", 0.314, 0.6919, 0.8105], ["O", 0.8088, 0.1502, 0.9637], ["O", 0.3286, 0.1522, 0.6459], ["O", 0.0068, 0.997, 0.9638], ["Mg", 0.9917, 0.3367, 0.6694], ["O", 0.097, 0.6662, 0.8611], ["O", 0.009, 0.1889, 0.6955], ["Mg", 0.5034, 0.6461, 0.9381], ["O", 0.7541, 0.1639, 0.8021], ["Mg", 0.9425, 0.1646, 0.8965], ["O", 0.4739, 0.1679, 0.8999], ["O", 0.9377, 0.1881, 0.8526], ["O", 0.4799, 0.5669, 0.8027], ["O", 0.1675, 0.8454, 0.6448], ["Mg", 0.4346, 0.7204, 0.8848], ["Mg", 0.2253, 0.3719, 0.8859], ["O", 0.9731, 0.8613, 0.7487], ["O", 0.9869, 0.665, 0.6887], ["Mg", 0.1176, 0.3596, 0.7228], ["Mg", 0.6921, 0.522, 0.9398], ["O", 0.8405, 0.7238, 0.8551], ["O", 0.3937, 0.9939, 0.7977], ["O", 0.8644, 0.5601, 0.7472], ["O", 0.5108, 0.3641, 0.7789], ["O", 0.3293, 0.164, 0.9637], ["Mg", 0.9367, 0.3357, 0.7865], ["Al", 0.4946, 0.7221, 0.8223], ["Mg", 0.0395, 0.8097, 0.8729], ["Mg", 0.4922, 0.1777, 0.9439], ["Mg", 0.165, 0.1714, 0.6741], ["Mg", 0.9689, 0.4768, 0.878], ["O", 0.0258, 0.0239, 0.8169], ["O", 0.3426, 0.681, 0.6447], ["Mg", 0.3271, 0.5009, 0.6724], ["Mg", 0.7993, 0.6766, 0.7209], ["Al", 0.5001, 0.837, 0.6688], ["O", 0.8413, 0.8243, 0.6896], ["Al", 0.6657, 0.1709, 0.6688], ["O", 0.3322, 0.6591, 0.9634], ["O", 0.8433, 0.6664, 0.6438], ["O", 0.8482, 0.6719, 0.9631], ["O", 0.3298, 0.5498, 0.9082], ["O", 0.4982, 0.1489, 0.6884]]}, "definitions": "The barrier for holes is the channel's valence edge less the insulator's, and that for electrons is the insulator's conduction edge less the channel's. By our own rule, the glass's valence edge passes over one filled level for every 20 anions, which in oxides usually puts it 0.2 to 0.7 eV under the highest, and with nitrogen can put it further. Its conduction edge passes over up to as many empty levels that are spread over fewer than ten atoms.", "run_times": ["r²SCAN and HSE06 on the channel's crystal (8 atoms): 8 s on 16 vCPUs (Intel Xeon).", "melt, quench and vibrations of the glass with PET-MAD, 6 runs (129 atoms): 3,215 to 3,412 s each on 4 vCPUs (AMD EPYC).", "r²SCAN relaxation of the glass in the DFT code, 6 runs (129 atoms): 93 to 545 s each on 16 vCPUs (AMD EPYC, Intel Xeon).", "levels of the glass in the DFT code, once with HSE06 and twice with dielectric-dependent PBE0, 6 runs (129 atoms): 276 to 616 s each on 16 vCPUs (AMD EPYC, Intel Xeon).", "melt and quench of the insulator on the channel with PET-MAD, 10 runs (296 atoms): 680 to 1,750 s each on 16 vCPUs (AMD EPYC, Intel Xeon).", "r²SCAN relaxation of the stack in the DFT code, 10 runs (392 atoms): 143 to 506 s each on 16 vCPUs (AMD EPYC, Intel Xeon)."]}